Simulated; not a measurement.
{"material": "amorphous Ti₆₅P₁₈Al₁₇", "family": "amorphous metals", "design": {"base": "Ti", "second": "Al", "second_percent": 17, "third": "P", "third_percent": 18, "fourth": null, "fourth_percent": 0}, "nominal_atomic_percent": {"Al": 17.0, "P": 18.0, "Ti": 65.0}, "method": "One cell of this glass, which learned potentials quenched from the melt and DFT then relaxed. One cell's values scatter about the glass's. So fast a quench leaves more disorder than a real glass has, and the composition may really crystallise or unmix. VASP then calculated the cells in r²SCAN at one k-point, without spin. A cell counts as relaxed if no force is over 0.15 eV/Å. For the moduli, our DFT code relaxed the atoms of this cell further, to a tolerance of 0.01 eV/Å, in r²SCAN at one k-point, at VASP's volume and with spin treated as in VASP. No atom moved by more than 0.04 Å. Our DFT code then relaxed the atoms again under each of six strains, at ±1%. A cell gives no moduli if an atom then moves by over 0.15 Å. One k-point is coarse for a metal, so a finer mesh could move the moduli either way. The moduli are Voigt's averages, an upper bound. Neighbours are counted within the mean of their solid-angle shells (but within 0.4 Å of the sum of their covalent radii for a pair of B or P with B, Si, P or Ge), and their means are over the atoms. The mean bond length averages each kind of bond's median. The formation energy is from the elements' crystals and molecules, whose runs had their own cutoff and k-meshes, with no correction.", "check_against_measurements": {"summary": "Against measurements on amorphous metals, this method's mean error, and its root-mean-square error in a change, were: density 3% high and 9% (31 cases); Young's modulus 9% low and 17% (58 cases, and 2 with no value). Over amorphous materials of all sorts, they were 1% high and 2% for 50 bond lengths, and 1% high and 13% for 53 coordination numbers. No formation energy or thermal conductivity was compared. Magnetisations were compared almost only for alloys rich in Fe, Co and Ni. The spins start parallel, so a dilute alloy can keep a moment here and really be no ferromagnet, as Co₄₅Y₅₅ did, with 0.12 T. Moduli for which DFT relaxed the atoms under strain, as here, weren't compared with measurements. In those that were, a learned potential proposed how the atoms shift, which relaxes them less fully, and so gives stiffer values. So this record's method is probably further below measured moduli, on average, than that comparison shows.", "properties": {"density": {"bar": "missed, with an error in a change of 9%, against a bar of 5.5% and 80% for predicting no change", "least_change_taken_as_resolved": "10%"}, "Young's modulus": {"bar": "unchecked", "least_change_taken_as_resolved": "22%"}}}, "atoms_in_the_cell": {"Al": 17, "P": 19, "Ti": 66}, "density_g_per_cm3": 4.284, "youngs_modulus_gpa": 129.511, "mean_coordination": 11.882, "mean_bond_length_angstrom": 2.83, "formation_energy_ev_per_atom": -0.585, "bulk_modulus_gpa": 124.754, "shear_modulus_gpa": 48.799, "failures": [], "structure_from_the_learned_potential": {"cubic_cell_side_angstrom": 11.789, "positions_angstrom": {"Al": [[6.129, 2.329, 6.824], [1.41, 7.022, 7.947], [8.826, 5.515, 9.588], [9.342, 2.882, 9.989], [5.618, 2.0, 0.885], [2.968, 2.573, 11.027], [10.082, 0.037, 3.432], [6.013, 4.355, 8.747], [7.977, 3.159, 1.779], [5.974, 8.827, 8.032], [1.404, 1.133, 0.597], [4.814, 9.205, 2.088], [7.012, 8.892, 11.749], [9.221, 10.49, 10.225], [0.272, 6.003, 5.777], [10.829, 7.058, 10.211], [8.284, 0.88, 8.544]], "P": [[1.772, 10.616, 6.938], [3.096, 4.748, 3.227], [10.641, 11.497, 8.399], [4.001, 4.55, 7.24], [1.29, 2.662, 8.597], [8.446, 5.55, 5.606], [3.96, 6.576, 10.782], [11.202, 1.755, 5.227], [2.85, 1.403, 4.314], [9.711, 8.262, 1.995], [11.522, 11.22, 1.453], [0.584, 5.156, 11.259], [6.367, 0.493, 4.886], [1.763, 10.093, 10.657], [5.352, 7.39, 6.008], [4.471, 0.069, 8.808], [1.475, 8.027, 1.471], [10.119, 8.98, 5.712], [10.928, 4.956, 3.067]], "Ti": [[3.065, 6.124, 5.51], [4.835, 4.322, 11.253], [6.009, 5.054, 5.815], [2.155, 10.8, 4.499], [0.782, 3.722, 1.598], [1.795, 0.298, 8.987], [3.496, 8.911, 6.216], [10.04, 2.724, 3.286], [0.787, 8.561, 5.679], [3.726, 2.39, 8.327], [2.754, 8.548, 3.537], [1.575, 1.431, 6.357], [11.248, 11.163, 5.957], [3.314, 9.629, 8.793], [0.753, 0.959, 3.183], [4.175, 8.972, 11.277], [3.184, 2.478, 2.095], [11.429, 11.702, 10.799], [4.899, 6.788, 3.606], [9.023, 10.526, 1.118], [1.13, 3.532, 4.352], [3.761, 11.78, 11.169], [6.347, 6.862, 10.169], [8.686, 10.023, 7.498], [4.036, 3.295, 5.118], [7.426, 3.205, 4.511], [10.354, 4.039, 5.608], [8.484, 8.189, 9.359], [10.867, 2.029, 7.736], [2.797, 5.814, 1.007], [8.418, 3.706, 7.444], [5.498, 4.301, 2.447], [4.533, 0.152, 3.048], [6.016, 1.792, 9.869], [10.072, 6.868, 7.306], [7.224, 6.489, 7.645], [11.344, 6.595, 1.221], [5.589, 9.741, 4.694], [7.348, 8.459, 2.699], [10.407, 1.623, 1.022], [0.15, 2.742, 10.718], [2.217, 10.452, 1.412], [5.708, 6.652, 0.965], [7.582, 0.709, 2.727], [8.584, 6.801, 0.294], [2.469, 4.817, 9.579], [8.747, 1.208, 5.754], [6.348, 11.349, 7.171], [11.788, 9.377, 8.845], [11.34, 9.136, 0.054], [7.738, 7.961, 5.503], [11.671, 9.387, 3.152], [1.219, 6.381, 3.361], [7.171, 4.279, 11.345], [8.197, 5.583, 2.984], [10.049, 4.397, 0.387], [6.512, 10.766, 9.902], [11.371, 4.629, 8.81], [1.672, 7.539, 10.68], [4.005, 0.216, 6.303], [4.218, 6.749, 8.256], [8.025, 1.03, 11.58], [10.151, 7.076, 4.208], [8.3, 10.428, 4.673], [1.657, 4.256, 6.932], [6.108, 11.168, 0.852]]}}, "structure_relaxed_by_dft": {"cubic_cell_side_angstrom": 11.77, "positions_angstrom": {"Al": [[6.087, 2.277, 6.796], [1.259, 6.951, 8.033], [8.803, 5.497, 9.615], [9.278, 2.841, 9.987], [5.65, 1.942, 0.927], [2.848, 2.492, 10.86], [10.065, 0.064, 3.419], [5.923, 4.313, 8.797], [7.937, 3.061, 1.792], [5.977, 8.748, 8.11], [1.398, 1.145, 0.637], [4.705, 8.966, 1.945], [7.077, 8.87, 11.683], [9.248, 10.414, 10.177], [0.193, 6.028, 5.757], [10.824, 7.071, 10.154], [8.27, 0.81, 8.486]], "P": [[1.785, 10.672, 6.92], [3.077, 4.733, 3.275], [10.652, 11.486, 8.41], [3.917, 4.587, 7.269], [1.278, 2.673, 8.628], [8.401, 5.513, 5.555], [3.965, 6.541, 10.772], [11.154, 1.749, 5.232], [2.867, 1.407, 4.309], [9.761, 8.287, 1.974], [11.554, 11.203, 1.477], [0.487, 5.182, 11.148], [6.344, 0.451, 4.855], [1.844, 10.07, 10.629], [5.305, 7.351, 6.017], [4.525, 0.118, 8.768], [1.474, 8.069, 1.561], [10.151, 8.927, 5.644], [10.949, 4.96, 3.034]], "Ti": [[2.997, 6.182, 5.567], [4.713, 4.221, 11.361], [5.972, 5.03, 5.871], [2.108, 10.796, 4.463], [0.897, 3.83, 1.532], [1.764, 0.316, 8.942], [3.633, 9.077, 6.193], [10.018, 2.748, 3.284], [0.859, 8.559, 5.769], [3.716, 2.407, 8.305], [2.741, 8.59, 3.654], [1.557, 1.468, 6.334], [11.232, 11.137, 5.927], [3.363, 9.693, 8.697], [0.739, 0.984, 3.217], [4.332, 8.967, 11.042], [3.203, 2.473, 2.073], [11.408, 11.691, 10.796], [4.871, 6.778, 3.613], [9.053, 10.508, 1.088], [1.118, 3.547, 4.34], [3.762, 0.036, 11.134], [6.37, 6.796, 10.172], [8.746, 9.999, 7.447], [3.951, 3.319, 5.178], [7.342, 3.189, 4.463], [10.296, 4.021, 5.613], [8.449, 8.154, 9.3], [10.817, 2.031, 7.734], [3.088, 6.139, 1.232], [8.355, 3.621, 7.476], [5.444, 4.296, 2.382], [4.485, 0.126, 3.025], [6.091, 1.812, 9.836], [10.032, 6.9, 7.307], [7.191, 6.385, 7.668], [11.383, 6.606, 1.195], [5.592, 9.747, 4.489], [7.394, 8.586, 2.628], [10.395, 1.627, 1.033], [0.085, 2.759, 10.734], [2.27, 10.412, 1.381], [5.887, 6.532, 0.945], [7.547, 0.596, 2.709], [8.641, 6.824, 0.271], [2.398, 4.812, 9.611], [8.693, 1.223, 5.701], [6.328, 11.205, 7.095], [0.052, 9.386, 8.849], [11.381, 9.133, 0.063], [7.683, 7.949, 5.516], [11.619, 9.429, 3.241], [1.238, 6.395, 3.412], [7.196, 4.271, 11.378], [8.14, 5.509, 2.912], [10.021, 4.382, 0.377], [6.527, 10.744, 9.864], [11.232, 4.568, 8.759], [1.698, 7.537, 10.74], [4.021, 0.244, 6.287], [4.114, 6.79, 8.284], [8.019, 0.985, 11.563], [10.053, 7.034, 4.152], [8.351, 10.374, 4.666], [1.558, 4.256, 6.912], [6.058, 11.049, 0.864]]}}, "run_times": ["tight r²SCAN relaxation in our DFT code, 6 runs (98 to 102 atoms): 16 to 63 s each on 16 vCPUs (AMD EPYC, Intel Xeon).", "r²SCAN relaxations in our DFT code at a strain of each sign, 23 runs (98 to 102 atoms): 37 to 175 s each on 16 vCPUs (AMD EPYC, Intel Xeon)."]}